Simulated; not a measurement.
{"formula": "NaAsTe2", "space_group": "C2", "property": "effective masses", "method": {"name": "r²SCAN+rVV10 without spin–orbit coupling or phonons, as the bare bands' conductivity masses, averaged over each edge's carriers at 300 K", "program": "The DFT code and BoltzTraP2 26.3.1", "known_error": "In our tests against HSE06 with spin–orbit coupling, r²SCAN's mean masses were 8% off for the electrons of 12 semiconductors and 13% off for the holes of nine, which were mostly too light."}, "notes": ["A carrier's mass is the harmonic mean over directions.", "The distance to the next band is the least at one k-point, among the states within 0.1 eV of the edge.", "Spin–orbit coupling on its heavy atoms can change the masses markedly.", "Coordinates of k are in the reciprocal axes of the conventional cell.", "The remaining notes are on the crystal's structure and ground state.", "Without spin–orbit coupling, a narrow gap in r²SCAN+rVV10 of a compound of Sb, Te, Hg or Tl can be too wide as well as too narrow.", "With spin–orbit coupling a gap in r²SCAN+rVV10 is usually too narrow, so it needn't be nearer the real one than the gap without."], "structure": {"cell": {"a": 13.513, "b": 6.054, "c": 6.326, "beta": 111.69}, "sites": [["Na", "4c", 0.1381, 0, 0.3878], ["As", "4c", 0.1415, 0.4816, 0.9542], ["Te", "4c", 0.1053, 0.5, 0.3316], ["Te", "4c", 0.1377, 0.044, 0.8856]], "relaxed_in": "r²SCAN+rVV10", "starting_structure": "a calculated one from the Alexandria database"}, "values": {"electron_mass_mₑ": 0.29, "electron_masses_by_direction_mₑ": {"along b": 0.17, "at 11° from c": 0.27, "at 11° from the normal to the bc plane": 1.7}, "electron_density_of_states_mass_mₑ": 0.63, "effective_density_of_conduction_states_at_300_K_per_cm3": 1.3e+19, "conduction_bottom_at": "near k = (1, 0.43, −0.5)", "distance_to_the_next_conduction_band_eV": 0.55, "hole_mass_mₑ": 0.54, "hole_masses_by_direction_mₑ": {"at 8° from the normal to the bc plane": 0.23, "along b": 1.5, "at 8° from c": 2.0}, "hole_density_of_states_mass_mₑ": 1.4, "effective_density_of_valence_states_at_300_K_per_cm3": 4.1e+19, "valence_top_at": "near k = (0.36, 0, 0.05)", "distance_to_the_next_valence_band_eV": 0.07}, "ground_state": {"method": "r²SCAN+rVV10", "program": "dft", "energy_above_hull_meV_per_atom": 26, "magnetic_order": "none"}, "run_times": {"this_property": ["r²SCAN+rVV10 single point with band energies, 5 runs (8 atoms, 96 k-points): from 9 s (bands at 287 k-points) to 31 s (bands at 320 k-points) on 16 vCPUs, summing to 80 s.", "r²SCAN+rVV10 single point with band energies (8 atoms, 96 k-points, bands at 2 k-points): 6 s on 4 vCPUs (AMD EPYC).", "BoltzTraP2, band interpolation and Boltzmann transport (8 atoms, 5 bands, 574 irreducible k-points): 6 s on 4 vCPUs (Intel Xeon).", "Together these used 22 vCPU-minutes."]}}